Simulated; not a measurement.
{"formula": "VMnRu2", "space_group": "P4/mmm", "property": "electric field gradients and quadrupole couplings", "method": {"name": "r²SCAN", "program": "dft", "known_error": "In our tests on 74 crystals, none a known magnet or with a U, 83 quadrupole couplings lay typically 10% from the measured ones, but small ones can be far off, and in four salts with nearly degenerate d orbitals Fe's Mössbauer splittings were mostly 1.6 to 3 times too large."}, "notes": ["The gradients are for atoms at rest. Vzz is the tensor's principal value of largest size. A coupling is the size of eQVzz/h, for the isotope's tabulated quadrupole moment Q (Stone, IAEA, INDC(NDS)-0833, 2021).", "The gradients are those of the magnetic state, whose order, uneven filling of the orbitals or slight distortion can give a site a gradient or an asymmetry that the structure's symmetry forbids. Where it makes a site's atoms differ, the largest is given. An NQR line leaves out the hyperfine field of that order, which would split it.", "The remaining notes are on the crystal's structure and ground state.", "r²SCAN can give a metal moments that are too large, or that the real one lacks, and can choose the wrong order."], "caution": "Some of these results are doubtful; see the notes after them.", "values": {"sites": {"V": {"Vzz_1e21_V_per_m2": -0.68, "asymmetry": 0.0, "Vzz_axis": "along c", "isotope": "51V", "quadrupole_coupling_size_MHz": 0.85, "highest_NQR_line_MHz": 0.182}, "Mn": {"Vzz_1e21_V_per_m2": -0.26, "asymmetry": 0.0, "isotope": "55Mn", "quadrupole_coupling_size_MHz": 2.08, "highest_NQR_line_MHz": 0.625}, "Ru": {"Vzz_1e21_V_per_m2": -2.46, "asymmetry": 0.65, "isotope": "101Ru", "quadrupole_coupling_size_MHz": 27.4, "highest_NQR_line_MHz": 7.67}}}, "structure": {"cell": {"a": 4.195, "c": 3.041}, "sites": [["V", "1a", 0, 0, 0], ["Mn", "1c", 0.5, 0.5, 0], ["Ru", "2e", 0, 0.5, 0.5]], "relaxed_in": "r²SCAN", "starting_structure": "a calculated one from the Open Quantum Materials Database"}, "ground_state": {"method": "r²SCAN", "program": "dft", "energy_above_hull_meV_per_atom": 8, "magnetic_order": "ferromagnetic"}, "notes_on_the_results": {"notes": ["By Löwdin's projections, V's d orbitals hold 3.80 electrons, and dxy + dx²−y² − (dxz + dyz)/2 − dz² is −0.06, with z along the axis of Vzz. These counts move charge from anions to cations, so they compare only between sites with like neighbours, and to about 0.03 electron. A positive imbalance makes Vzz more positive, but uneven p orbitals, which aren't counted, often outweigh it.", "At Mn and Ru, a coarser mesh of k-points may change the gradient by up to a quarter, or by 0.04 × 10²¹ V/m² where it is small.", "The remaining notes are on the crystal's structure and ground state.", "The crystal lies 8 meV per atom above another structure of this formula, one from the Materials Project in space group Fm-3m."]}, "run_times": {"this_property": ["r²SCAN single point with electric field gradients, 2 runs (4 atoms, spin-polarised): 38 s (7,056 k-points) and 83 s (18,050 k-points) on 16 vCPUs (AMD EPYC).", "r²SCAN single point (4 atoms, 3,840 k-points, spin-polarised): 86 s on 4 vCPUs (AMD EPYC).", "Together these used 38 vCPU-minutes."]}}